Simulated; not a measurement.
{"material": "amorphous Y₀.₈Ba₀.₂O₁.₄ on 4H-SiC", "family": "amorphous insulators on GaN and silicon carbide", "design": {"channel": "4H-SiC", "host": "Y", "guest": "Ba", "share": 0.2, "nitrogen": 0}, "what": "band alignment of amorphous Y₀.₈Ba₀.₂O₁.₄ on 4H-SiC(0001)", "method": "The line-up is the mean of 10 stacks in r²SCAN, and the insulator's edges are the median of 6 vibrating cells in dielectric-dependent PBE0. All were quenched with the learned potential PET-MAD. The channel's edges are HSE06's, with spin–orbit coupling. The code is our DFT code, but for the channel's lattice and spin–orbit shift and the permittivity, which are VASP's. The interfaces are abrupt, with no interlayer. A stack has a gap if r²SCAN gives it over 0.3 eV at its one k-point. The others are averaged in, and the barriers are unsound if they are the majority. The optical permittivity is from r²SCAN in VASP.", "check_against_measurements": {"summary": "Barriers for holes were compared with 18 photoemission values from three groups, mostly of simple oxides on GaN. A change of insulator within one group's values was 0.63 eV off, against 1.03 eV for predicting no change, but among the metal oxides alone it was hardly better than predicting no change. Barriers for electrons failed the same check (1.6 eV off, no better than no change), and oxynitrides, the interface's own dipole and the other properties are unchecked.", "properties": {"barrier for holes": {"bar": "missed, with an error in a change of 0.63 eV, where 0.5 was allowed and predicting no change gives 1.03", "least_change_taken_as_resolved": "0.65 eV"}}, "failed": {"barrier for electrons": "an error in a change of 1.63 eV, against a bar of 0.50 and 1.60 for predicting no change"}}, "known_limit": "Against 12 measured cases on GaN and SiC, ten of this method's conduction edges were within about 0.8 eV, as often high as low. MgO's was about 3 eV too low, and that of an oxide of Al and Ti 1.5 eV too high. So a change in the barrier for electrons between insulators was no better than predicting none.", "caveats": ["By our own rule, a cell is partly crystallised if its cations' strongest Bragg peak is over half a perfect crystal's. Glassy ones have 0.15 to 0.4 of it, and some lie between.", "The hybrid's gaps of these glasses can miss those of real films by about 2 eV either way. Silica's is 9.9 eV against a measured 8.9 (Afanas'ev and Stesmans, 2000), and MgO's barriers on GaN are 2.3 eV for holes and 0.1 for electrons, against a measured 1.2 and 2.8 (Supardan and colleagues, 2019)."], "percent_of_stacks_with_a_gap": 90.0, "channel_gap_ev": 3.137, "values": {"electron_barrier_ev": -0.166, "hole_barrier_ev": 2.327, "insulator_gap_ev": 5.298, "density_g_cm3": 4.859, "optical_permittivity": 3.607}, "standard_errors_of_sampling": {"electron_barrier_ev": 0.179, "hole_barrier_ev": 0.178, "insulator_gap_ev": 0.091, "density_g_cm3": 0.041, "optical_permittivity": 0.022}, "partly_crystallised_but_counted_with_the_rest": {"stacks": "2 of 10", "cells_of_the_glass": "0 of 6"}, "definitions": "The barrier for holes is the channel's valence edge less the insulator's, and that for electrons is the insulator's conduction edge less the channel's. By our own rule, the glass's valence edge passes over one filled level for every 20 anions, which in oxides usually puts it 0.2 to 0.7 eV under the highest, and with nitrogen can put it further. Its conduction edge passes over up to as many empty levels that are spread over fewer than ten atoms.", "run_times": ["r²SCAN and HSE06 on the channel's crystal in our DFT code (8 atoms): 8 s on 16 vCPUs (Intel Xeon).", "melt, quench and vibrations of the glass with PET-MAD, 6 runs (96 atoms): 862 to 2,388 s each on 4 vCPUs (AMD EPYC, Intel Xeon).", "r²SCAN relaxation of the glass in our DFT code, 6 runs (96 atoms): 106 to 555 s each on 16 vCPUs (AMD EPYC).", "levels of the glass in our DFT code, once with HSE06 and twice with dielectric-dependent PBE0, 6 runs (96 atoms): 224 to 591 s each on 16 vCPUs (AMD EPYC, Intel Xeon).", "melt and quench of the insulator on the channel with PET-MAD, 10 runs (264 atoms): 1,088 to 1,526 s each on 16 vCPUs (AMD EPYC).", "r²SCAN relaxation of the stack in our DFT code, 10 runs (360 atoms): 219 to 447 s each on 16 vCPUs (AMD EPYC)."]}